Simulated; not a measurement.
{"formula": "BaLaMnN4", "space_group": "P2_1/m", "property": "electric field gradients and quadrupole couplings", "method": {"name": "r²SCAN", "program": "dft", "known_error": "In our tests on 74 crystals, 83 quadrupole couplings of various elements lay typically 10% from the measured ones, and within 25% four times in five, though small ones can be far off."}, "notes": ["The gradients are for atoms at rest. Vzz is the tensor's principal value of largest size. A coupling is the size of eQVzz/h, for the isotope's tabulated quadrupole moment Q (Stone, IAEA, INDC(NDS)-0833, 2021). A site's number counts its element's sites in the structure's order.", "The remaining notes are on the crystal's structure and ground state.", "The gap in r²SCAN is typically 20 to 30% too narrow, by our tests."], "caution": "Some of these results are doubtful; see the notes after them.", "values": {"sites": {"Ba": {"Vzz_1e21_V_per_m2": 6.37, "asymmetry": 0.36, "isotope": "137Ba", "quadrupole_coupling_size_MHz": 36.3, "highest_NQR_line_MHz": 18.6}, "La": {"Vzz_1e21_V_per_m2": 10.6, "asymmetry": 0.86, "isotope": "139La", "quadrupole_coupling_size_MHz": 52.8, "highest_NQR_line_MHz": 10.4}, "Mn": {"Vzz_1e21_V_per_m2": -1.87, "asymmetry": 0.08, "Vzz_axis": "at 56° to its shortest bond (to N)", "isotope": "55Mn", "quadrupole_coupling_size_MHz": 14.9, "highest_NQR_line_MHz": 4.46}, "N1": {"Vzz_1e21_V_per_m2": -0.127, "asymmetry": 0.14, "isotope": "14N", "quadrupole_coupling_size_MHz": 0.063, "highest_NQR_line_MHz": 0.049}, "N2": {"Vzz_1e21_V_per_m2": 0.41, "asymmetry": 0.08, "isotope": "14N", "quadrupole_coupling_size_MHz": 0.202, "highest_NQR_line_MHz": 0.155}, "N3": {"Vzz_1e21_V_per_m2": -0.61, "asymmetry": 0.73, "isotope": "14N", "quadrupole_coupling_size_MHz": 0.303, "highest_NQR_line_MHz": 0.282}}}, "structure": {"cell": {"a": 5.916, "b": 5.553, "c": 7.51, "beta": 106.76}, "sites": [["Ba", "2e", 0.2199, 0.25, 0.4321], ["La", "2e", 0.2641, 0.25, 0.9512], ["Mn", "2e", 0.7188, 0.25, 0.8118], ["N", "2e", 0.8818, 0.25, 0.0351], ["N", "2e", 0.9044, 0.25, 0.6779], ["N", "4f", 0.4576, 0.5085, 0.2276]], "relaxed_in": "r²SCAN", "starting_structure": "a calculated one from the Alexandria database"}, "ground_state": {"method": "r²SCAN", "program": "dft", "energy_above_hull_meV_per_atom": 36, "magnetic_order": "none"}, "notes_on_the_results": {"notes": ["By Löwdin's projections, Mn's d orbitals hold 5.45 electrons, and dxy + dx²−y² − (dxz + dyz)/2 − dz² is −0.02, with z along the axis of Vzz. These counts move charge from anions to cations, so they compare only between sites with like neighbours, and to about 0.03 electron. A positive imbalance makes Vzz more positive, but uneven p orbitals, which aren't counted, often outweigh it.", "Where the asymmetry is near 1, Vzz's sign and axis say little."]}, "run_times": {"this_property": ["r²SCAN single point with electric field gradients (14 atoms, 160 k-points): 28 s on 4 vCPUs (AMD EPYC).", "r²SCAN single point (14 atoms, 160 k-points): 27 s on 4 vCPUs (AMD EPYC).", "Together these used 3.7 vCPU-minutes."]}}